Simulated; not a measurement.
{"material": "A free film of α (corundum, R-3c) Al2O3 with (01-12) faces, 8 layers of cations thick, at its crystal's own lattice, bare", "series": ["A free film of Al2O3, about 1.5 nm thick, at its crystal's own lattice, bare. What changes is the phase and its face.", "A free film of a compound in the phase α (corundum, R-3c) with (01-12) faces, 8 layers of cations thick, at its crystal's own lattice, bare. What changes is the compound.", "A free film of α (corundum, R-3c) Al2O3 with (01-12) faces, at its crystal's own lattice, bare. What changes is the thickness.", "A free film of α (corundum, R-3c) Al2O3 with (01-12) faces, 8 layers of cations thick, bare. What changes is the strain.", "A free film of α (corundum, R-3c) Al2O3 with (01-12) faces, 8 layers of cations thick, at its crystal's own lattice, with both faces ended alike. What changes is the ending."], "method": "Plane-wave PAW DFT in VASP 6.6.1, with static nuclei and a 600 eV cutoff, on a neutral periodic film of Al16O24 with 14 Å of vacuum and a dipole correction. It was cut from the crystal's r²SCAN+rVV10 structure (indexed on a cell of 4.750, 4.750 and 12.963 Å at 90.0°, 90.0° and 120.0°), with a face of 4.750 × 5.118 Å at 90.0°. Energies are on a 3×3 k-mesh. Levels are on a 4×4 one with Γ, which can miss a band's edge, and so are HSE06's energies, as differences from r²SCAN+rVV10's. One-shot HSE06 is HSE06's energy and levels on r²SCAN+rVV10's orbitals, without self-consistency. There is no vibrational energy, substrate or electrode. The learned potential PET-MAD, with an electrostatic term of ours, relaxed 282 arrangements of a face on 2 cuts of the crystal, with the inside held, and then 26 whole films. It also relaxed 1 start made from the forms that like films take at another thickness or strain, in a smaller cell or in a like compound. With steps from PET-MAD, r²SCAN+rVV10 relaxed 1 structure. No larger cell was searched, and no other phase unless this film or a like one fell into it. Every atom was free, with no symmetry. The other functionals' values are single points on that structure and on its crystal's. By our own marks, a film keeps its phase if at most a twentieth of its middle layers' bonds break, as few are new, and as vectors they lie within 0.35 Å of the crystal's on average. A bond that moves by over 1.2 Å counts as broken.", "known_errors": ["r²SCAN+rVV10's bare surface energies, as means over Wulff shapes, against 17 measured on oxides, nearly all by calorimetry on powders: 28% off on average (our mark is 25%), and 7 are too large in size; the changes between them are 79% off (mark 50%), and 37 of 49 go the right way. This missed our marks. The measurements disagree too: monoclinic ZrO2 has 3.45 J/m² by its heat of solution (Radha et al., 2009), and 1.93 by that of adsorbing water (Drazin and Castro, 2015).", "r²SCAN+rVV10's shifts of the outer atoms, against 18 from diffraction on TiO2, Al2O3, MgO and ZnO: 64% off on average (our mark is 40%), and 12 are too large in size; 16 of 18 have the right sign. This missed our marks.", "The crystals' ionisation energies in HSE06, one-shot or self-consistent, against 9 from photoemission on oxides and GaN: 7% off on average (our mark is 10%), and 3 are too large in size; the changes between them are 71% off (mark 50%), and 24 of 27 go the right way. This missed our marks.", "A search with twice the effort, from another seed, found a lower form, by over 0.02 J/m², in 0 of 40 bare films that keep their phase. The largest gain was 0.00 J/m², or 0% of their mean surface energy.", "The records give the forms so found, but a film with no such start may have missed as much.", "In PBEsol, Quantum ESPRESSO's energies for each area differ from VASP's by 1.1% on average, in 82 of our bare films.", "On average over the 27 of our bare Al2O3 films that had both, one-shot HSE06 differs from self-consistent HSE06 by 0.2% in the energy for each area, +0.06 eV (+0.8%) in the ionisation energy and -0.01 eV (-0.2%) in the gap."], "thickness_at_the_crystal's_density_nm": 1.39, "r²SCAN+rVV10_phase": "Of the 64 bonds that its middle has as cut, it has broken 0, and it has made 0 new. As vectors they lie 0.04 Å from the crystal's. The coordination there is 5.8. So it keeps its phase.", "energies": {"about": "The film's energy over that of its crystal, for the area of its two faces, so it's their mean.", "surface_energy_J_per_m2": {"r²SCAN+rVV10": 2.188, "r²SCAN": 1.954, "PBEsol": 1.834, "LDA": 2.034, "one-shot HSE06": 1.802, "spread_as_percent_of_the_main_value": 18}, "the_compound's_usual_phase": "α (corundum, R-3c)", "the_film's_energy_over_that_phase's_crystal_meV_per_cation": {"r²SCAN+rVV10": 414.9, "r²SCAN": 370.5, "PBEsol": 347.9, "LDA": 385.7, "one-shot HSE06": 341.7}}, "r²SCAN+rVV10_stress": {"about": "The film's stress beyond its crystal's, as the mean of its two faces. It's positive where a face would shrink, and x is along the cell's first axis.", "surface_stress_N_per_m": {"xx": 0.0, "yy": 1.6, "xy": 0.0}}, "levels_eV": {"the_top's_vacuum_over_the_bottom's": {"r²SCAN+rVV10": 0.0, "r²SCAN": 0.0, "PBEsol": 0.0, "LDA": 0.0}, "about_the_edges": "Against the vacuum beside each face. The film's own edges are its last filled and first empty levels, wherever in the film they lie. The crystal's edges are those of the bulk, placed by the mean potential at the middle layers' cations, so they leave out surface states and confinement.", "the_film's_own_edges": {"r²SCAN+rVV10": {"top": {"ionisation_energy": 6.59, "electron_affinity": 1.75}, "bottom": {"ionisation_energy": 6.59, "electron_affinity": 1.75}, "gap": 4.84}, "one-shot HSE06": {"top": {"ionisation_energy": 7.48, "electron_affinity": 1.62}, "bottom": {"ionisation_energy": 7.48, "electron_affinity": 1.63}, "gap": 5.85}}, "the_crystal's_edges": {"r²SCAN+rVV10": {"top": {"ionisation_energy": 7.29, "electron_affinity": 0.1}, "bottom": {"ionisation_energy": 7.29, "electron_affinity": 0.1}, "gap": 7.19}, "one-shot HSE06": {"top": {"ionisation_energy": 8.1, "electron_affinity": -0.04}, "bottom": {"ionisation_energy": 8.1, "electron_affinity": -0.04}, "gap": 8.14}}}, "r²SCAN+rVV10_structure": {"about": "Coordinations are Hoppe's effective ones, with their weighted bond lengths. An anion's charge is Bader's, with its hydrogens'. A face's anions are those down to 1.2 Å under its outer layer of cations.", "space_group_within_0.05_A": "P2_1/c", "its_cut_leaves_two_like_faces": true, "the_crystal": {"coordination": 5.8, "bond_A": 1.899, "bader_charge_e": 2.52, "anions": ["6 O on 4 cations at 1.91 Å, -1.68 e"]}, "layers_of_cations_from_the_top": {"coordination": [4.8, 5.8, 5.8, 5.8, 5.8, 5.8, 5.8, 4.8], "bond_A": [1.852, 1.91, 1.891, 1.899, 1.899, 1.891, 1.91, 1.852], "bader_charge_e": [2.5, 2.51, 2.52, 2.52, 2.52, 2.52, 2.51, 2.5]}, "spacings_between_them_A": [1.277, 2.116, 1.402, 2.06, 1.402, 2.116, 1.277], "their_changes_from_the_crystal's_percent": [-9.7, 2.8, -1.0, 0.1, -1.0, 2.8, -9.7], "each_face's_anions_and_any_foreign_ones_inside": {"top": ["2 O on 3 cations at 1.84 Å, -1.65 e", "2 O on 4 cations at 1.93 Å, -1.68 e"], "bottom": ["2 O on 3 cations at 1.84 Å, -1.65 e", "2 O on 4 cations at 1.93 Å, -1.68 e"]}, "cell_A": [[4.75, 0.0, 0.0], [0.0, 5.118, 0.0], [0.0, 0.0, 26.5]], "fractional_positions": {"O": "0.3399 0.5880 0.7352; 0.1623 0.0880 0.7352; 0.8053 0.4742 0.7005; 0.6969 0.9742 0.7005; 0.1555 0.8371 0.6546; 0.3467 0.3371 0.6546; 0.8470 0.1767 0.6067; 0.6552 0.6767 0.6067; 0.3070 0.0455 0.5649; 0.1952 0.5455 0.5649; 0.6555 0.4142 0.5256; 0.8467 0.9142 0.5256; 0.3467 0.7455 0.4744; 0.1555 0.2455 0.4744; 0.6952 0.1141 0.4351; 0.8070 0.6141 0.4351; 0.1552 0.9829 0.3933; 0.3470 0.4829 0.3933; 0.6555 0.8225 0.3454; 0.8467 0.3225 0.3454; 0.1969 0.6855 0.2995; 0.3053 0.1855 0.2995; 0.6623 0.5717 0.2648; 0.8399 0.0717 0.2648", "Al": "0.4732 0.2624 0.7198; 0.0290 0.7624 0.7198; 0.5043 0.6927 0.6716; 0.9979 0.1927 0.6716; 0.0003 0.8271 0.5918; 0.5019 0.3271 0.5918; 0.0023 0.2631 0.5389; 0.4999 0.7631 0.5389; 0.5023 0.3966 0.4611; 0.9999 0.8966 0.4611; 0.5003 0.8326 0.4082; 0.0019 0.3326 0.4082; 0.0043 0.9670 0.3284; 0.4979 0.4670 0.3284; 0.9732 0.3972 0.2802; 0.5291 0.8972 0.2802"}}, "run_times": ["a crystal's r²SCAN+rVV10 relaxation in VASP, with steps from PET-MAD (10 atoms): 409 s on 8 vCPUs (AMD EPYC).", "a search of the faces with the learned potential PET-MAD, 3 runs (40 atoms): 87 to 265 s each on 16 vCPUs (AMD EPYC).", "a film's r²SCAN+rVV10 relaxation in VASP, with steps from PET-MAD (40 atoms): 369 s on 16 vCPUs (AMD EPYC).", "relaxations with the learned potential PET-MAD, 2 runs (40 atoms): 17 to 22 s each on 8 vCPUs (AMD EPYC).", "a film's single points in VASP, in r²SCAN+rVV10, r²SCAN, PBEsol and the LDA, with Bader's charges by critic2 (40 atoms): 396 s on 16 vCPUs (AMD EPYC).", "a film's one-shot HSE06 single point in VASP, after one in r²SCAN+rVV10 (40 atoms): 819 s on 16 vCPUs (AMD EPYC).", "a crystal's single points in VASP, in r²SCAN+rVV10, r²SCAN, PBEsol and the LDA, with Bader's charges by critic2, 2 runs (10 atoms): 185 to 245 s each on 8 vCPUs (AMD EPYC, Intel Xeon).", "a crystal's one-shot HSE06 single point in VASP, after one in r²SCAN+rVV10 (10 atoms): 186 s on 16 vCPUs (AMD EPYC).", "a crystal's one-shot HSE06 single point in VASP, after one in r²SCAN+rVV10 (10 atoms): 212 s on 8 vCPUs (AMD EPYC)."]}